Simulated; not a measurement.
{"formula": "Sc6Rh2In", "space_group": "Immm", "property": "plasma frequency and Fermi velocity", "method": {"name": "r²SCAN", "program": "The DFT code and BoltzTraP2 26.3.1", "known_error": "In our tests on 28 metals, its plasma frequencies missed the measured ones by 13% in the median and were mostly too high, most of all in the magnets Fe and FeSn, at 1.7 and 2.6 times the measured."}, "notes": ["BoltzTraP2 interpolated the bands from 677 irreducible k-points. The sums over the Fermi surface are at 300 K, without spin–orbit coupling. The plasma frequency is Drude's, unscreened. All electrons are taken to have one mean free path λ, which isn't calculated. Correlations that make electrons heavier are left out.", "These are the figures of the magnetic order that is given, and can change much with that order."], "caution": "The crystal's structure or ground state is in some doubt; see the notes after the results.", "structure": {"cell": {"a": 8.823, "b": 8.97, "c": 9.694}, "sites": [["Sc", "8l", 0, 0.2928, 0.2381], ["Sc", "8m", 0.1983, 0, 0.1725], ["Sc", "8n", 0.289, 0.3139, 0], ["Rh", "4g", 0, 0.1631, 0], ["Rh", "4i", 0, 0, 0.3638], ["In", "2b", 0, 0.5, 0.5], ["In", "2d", 0.5, 0, 0.5]], "relaxed_in": "r²SCAN", "starting_structure": "a calculated one from the Alexandria database"}, "values": {"plasma_frequency_eV": 1.56, "rms_fermi_velocity_1e5_m_per_s": 1.39, "resistivity_times_mean_free_path_1e-16_ohm_m2": 31.8, "lowest_plasma_frequency_eV": 1.27, "highest_plasma_frequency_eV": 1.73, "resistivity_times_mean_free_path_along_best_axis_1e-16_ohm_m2": 25.6, "resistivity_times_mean_free_path_along_worst_axis_1e-16_ohm_m2": 41.8, "spin_polarisation_of_current_percent": -4}, "ground_state": {"method": "r²SCAN", "program": "dft", "energy_above_hull_meV_per_atom": 29, "magnetic_order": "ferromagnetic", "kind_of_order_is_decided_in_this_method": false}, "notes_on_the_results": {"notes": ["The plasma frequency is 1.73 eV along a, 1.64 along b and 1.27 along c, with a root mean square of 1.56.", "The resistivity times λ is 25.6 × 10⁻¹⁶ Ω m² along a, 32.0 along b and 41.8 along c, with a harmonic mean of 31.8.", "The mean plasma frequency is 1.08 eV for the majority spin and 1.13 eV for the minority spin, which add in squares. In these sums the two spins have 0.44 and 0.59 states per eV and atom, with root-mean-square velocities of 1.46 and 1.32 × 10⁵ m/s. With one relaxation time, the current's spin polarisation is 4%, in favour of the minority spin.", "The remaining notes are on the crystal's structure and ground state.", "DFT often gives a metal weak moments that the real one lacks, so this one's may not be real."]}, "run_times": {"this_property": ["r²SCAN single point with band energies, 8 runs (18 atoms, 256 k-points, spin-polarised): from 65 s (bands at 38 k-points) to 2.7 min (bands at 338 k-points) on 16 vCPUs (AMD EPYC), summing to 17 min.", "BoltzTraP2, band interpolation and Boltzmann transport, 4 runs (18 atoms, 17 bands): from 5 s (38 irreducible k-points) to 7 s (677 irreducible k-points) on 4 vCPUs (AMD EPYC), summing to 22 s.", "Together these used 4.5 vCPU-hours."]}}